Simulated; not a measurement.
{"formula": "PdPt5Sb2", "space_group": "Pbam", "property": "relaxed structure and formation energy", "method": {"name": "r²SCAN", "program": "our DFT code", "known_error": "On compounds other than oxides and halides in our tests, it missed measured formation enthalpies by 0.06 eV per atom and volumes by 1.6% on average. Its competing phases and elements may have used any of our builds. Put on one zero, their energies agreed within 0.13 meV per atom in nine of ten, but about one magnetic run in fifty ended in another state."}, "notes": ["A learned potential took the relaxation's first steps, and DFT finished it. No distortion of lower symmetry was looked for, except any that an order of spins or orbitals brings, so the crystal may be unstable against one.", "The values with spin–orbit coupling rest on a further run, with no atom moved. All the others leave it out. In our tests on six compounds, our DFT code and VASP differed by 0.01 eV per atom on average in the coupling's effect on the formation energy.", "The hull is built from a list of measured and predicted phases of these elements, in the same method. Most of those were relaxed by a learned potential and then loosely by DFT, which in a few left the potential's cell as it was.", "In our tests the cohesive energies of 22 transition metals missed by 0.4 eV per atom on average, and a compound carries its elements' errors in proportion.", "The states at the Fermi level are averaged over about 0.1 eV.", "A label such as Pt1 counts that element's sites, in the structure's order.", "The formation energy is relative to fcc Pd (ferromagnetic in r²SCAN, unlike the real metal; the moments lower that metal by about 10 meV per Pd atom), fcc Pt and rhombohedral Sb.", "Our list of phases has no other structure of this formula, so none was compared."], "values": {"formation_energy_eV_per_atom": -0.191, "energy_above_hull_meV_per_atom": 101, "cohesive_energy_eV_per_atom": 4.89, "band_gap_eV": 0.0, "states_at_fermi_level_per_eV_per_atom": 0.47, "unenhanced_sommerfeld_coefficient_mJ_per_K2_per_mol_of_atoms": 1.12, "density_g_per_cm3": 16.05, "volume_Å3_per_atom": 17.14, "magnetic_order": "none", "formation_energy_with_spin_orbit_eV_per_atom": -0.151, "band_gap_with_spin_orbit_eV": 0.0, "states_at_fermi_level_with_spin_orbit_per_eV_per_atom": 0.49, "dimensions_of_bonding": 3, "is_polar": false, "nearest_neighbours_Å": {"Pt–Sb": 2.63, "Pd–Pt": 2.71}, "neighbours": {"Pd": "6 Pt (2 at 2.71 and 4 at 2.86 Å) and 4 Sb at 2.79 Å", "Pt1": "2 Pd at 2.71 Å, 4 Sb at 2.77 Å and 6 Pt (4 at 2.97 and 2 at 3.26 Å)", "Pt2": "4 Sb (2 at 2.65 and 2 at 3.25 Å) and 7 Pt at 2.75 to 3.26 Å", "Pt3": "2 Sb at 2.63 and 2.81 Å, 6 Pt (2 at 2.77, 2 at 2.93 and 2 at 2.97 Å) and 2 Pd at 2.86 Å", "Sb": "8 Pt (6 at 2.63 to 2.81 and 2 at 3.25 Å) and 2 Pd at 2.79 Å"}, "shortest_distances_of_other_pairs_Å": {"Pd–Pd": 3.64, "Sb–Sb": 3.64}, "lowest_mixture_of_other_formulas": [{"formula": "Pt5Sb2", "space_group": "Cmcm", "share_of_atoms": 0.711, "formation_energy_eV_per_atom": -0.302, "structure_is_by_analogy": true}, {"formula": "Pd8Sb3", "space_group": "R-3c", "share_of_atoms": 0.172, "formation_energy_eV_per_atom": -0.45, "structure_is_from": "the Materials Project"}, {"formula": "Pt", "share_of_atoms": 0.117}], "energy_above_that_mixture_meV_per_atom": 101}, "structure": {"cell": {"a": 5.427, "b": 13.879, "c": 3.64}, "sites": [["Pd", "2a", 0, 0, 0], ["Pt", "2c", 0, 0.5, 0], ["Pt", "4g", 0.0598, 0.2662, 0], ["Pt", "4h", 0.2286, 0.1312, 0.5], ["Sb", "4h", 0.2451, 0.3843, 0.5]], "relaxed_in": "r²SCAN", "before_relaxation": {"source": "a calculated one from the Alexandria database", "space_group": "Pbam", "cell": {"a": 5.53, "b": 13.495, "c": 3.729}, "sites": [["Pd", "2a", 0, 0, 0], ["Pt", "2c", 0, 0.5, 0], ["Pt", "4g", 0.0465, 0.2675, 0], ["Pt", "4h", 0.228, 0.131, 0.5], ["Sb", "4h", 0.249, 0.3831, 0.5]]}}, "notes_on_the_results": {"notes": ["No lower state came from starting with parallel spins."]}, "run_times": {"relaxation_and_ground_state": ["The learned potential PET-MAD, first guess at the structure, which DFT may not use (16 atoms): 12 s on 4 vCPUs (AMD EPYC).", "Our DFT code, r²SCAN single point, 2 runs (16 atoms): 35 s (120 k-points, light settings) and 51 s (32 k-points, spin-polarised) on 4 vCPUs (Intel Xeon).", "Our DFT code, r²SCAN single point, 3 runs (16 atoms): from 7 s (330 k-points) to 22 s (120 k-points, spin-polarised, light settings) on 16 vCPUs, summing to 44 s.", "Our DFT code, r²SCAN relaxation, 2 runs (16 atoms, 140 k-points): 16 s (2 steps) and 37 s (10 steps) on 16 vCPUs (Intel Xeon).", "Our DFT code, r²SCAN single point with band energies (16 atoms, 160 k-points, bands at 180 k-points): 40 s on 16 vCPUs (Intel Xeon).", "Our DFT code, r²SCAN single point with density of states (16 atoms, 96 k-points, 768-point k-mesh for the density of states): 30 s on 16 vCPUs (Intel Xeon).", "Our DFT code, r²SCAN+SOC single point with density of states (16 atoms, 96 k-points, 768-point k-mesh for the density of states): 2.1 min on 16 vCPUs (Intel Xeon).", "Together these used 84 vCPU-minutes."]}}